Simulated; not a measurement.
{"material": "amorphous As₇Se₉₃", "nominal_atomic_percent": {"As": 7.0, "Se": 93.0}, "how_its_cells_were_made": "A learned potential (a NEP) cooled 6 melts of about 101 atoms (starting temperature 1200 K) at 0.7 K/ps, under 0.3 GPa, and another, PET-MAD, annealed them. VASP, in r²SCAN+rVV10 without spin, then relaxed each glass's atoms and volume at 0 K. The melts were cooled under a load, which was chosen to bring six trial glasses near their measured densities. So fast a quench leaves more disorder than a real glass has, and the composition may really crystallise or unmix.", "cell": "Number 4 of 6. One cell's values scatter about the glass's.", "atoms_in_the_cell": {"As": 6, "Se": 92}, "structure": {"method": "A learned potential's quench, last relaxed in r²SCAN+rVV10 by our DFT code.", "cubic_cell_side_angstrom": 14.523, "positions_angstrom": {"As": [[3.95, 11.64, 14.42], [12.26, 0.09, 6.54], [10.97, 4.93, 2.56], [8.0, 6.57, 13.57], [5.92, 6.28, 5.84], [2.72, 7.17, 9.58]], "Se": [[6.62, 9.9, 5.63], [2.02, 9.91, 11.83], [11.45, 3.23, 8.51], [1.49, 3.46, 9.34], [12.3, 0.26, 2.77], [3.43, 14.03, 11.47], [3.62, 10.39, 10.14], [1.26, 4.86, 1.27], [6.64, 13.64, 7.89], [2.49, 7.65, 7.21], [1.28, 10.78, 6.12], [7.03, 7.83, 0.86], [9.56, 9.37, 10.05], [8.69, 4.72, 10.42], [13.49, 6.09, 9.23], [10.1, 9.51, 5.0], [11.01, 2.45, 0.05], [6.86, 10.52, 7.9], [12.85, 10.08, 13.77], [13.18, 9.59, 2.83], [9.73, 13.48, 14.39], [9.52, 1.09, 10.76], [10.36, 11.1, 11.42], [5.82, 3.52, 14.35], [13.57, 7.87, 13.84], [9.17, 10.76, 8.17], [11.69, 6.39, 14.15], [0.54, 7.38, 10.53], [3.64, 10.78, 3.37], [6.93, 0.36, 1.78], [3.39, 4.82, 9.43], [7.89, 6.15, 7.26], [5.46, 0.71, 11.3], [4.92, 1.91, 9.35], [1.53, 2.1, 12.95], [9.83, 8.06, 13.2], [4.76, 4.16, 12.32], [11.59, 2.11, 10.61], [12.67, 13.59, 8.67], [9.11, 0.9, 4.9], [12.55, 9.95, 4.95], [8.65, 11.6, 0.68], [1.29, 0.08, 6.23], [12.6, 11.29, 8.08], [0.62, 3.7, 11.54], [6.77, 1.45, 7.99], [0.66, 12.99, 13.38], [4.17, 5.86, 2.06], [2.24, 8.95, 2.93], [6.55, 7.41, 11.79], [6.9, 4.64, 8.82], [5.77, 12.05, 12.88], [8.45, 3.17, 5.09], [7.98, 0.58, 14.19], [11.81, 3.86, 4.61], [9.6, 8.48, 3.01], [3.21, 7.03, 3.86], [0.28, 12.7, 5.28], [14.28, 6.6, 4.93], [12.2, 5.83, 5.78], [9.51, 3.16, 1.74], [4.78, 13.18, 6.55], [9.91, 0.2, 6.99], [8.24, 2.88, 11.73], [4.72, 0.23, 1.08], [5.28, 10.78, 1.68], [13.78, 7.21, 2.76], [6.51, 6.11, 2.36], [11.56, 4.96, 12.19], [0.92, 3.73, 3.28], [6.17, 3.25, 4.44], [4.84, 7.75, 7.45], [11.67, 6.68, 10.52], [3.02, 12.62, 9.66], [7.51, 10.56, 13.41], [3.25, 9.42, 13.75], [1.48, 1.43, 2.81], [14.29, 0.47, 12.72], [4.9, 4.12, 6.24], [5.65, 13.22, 4.36], [12.75, 12.83, 1.54], [4.17, 2.56, 1.17], [13.91, 4.68, 14.4], [0.23, 10.5, 8.29], [9.28, 6.22, 3.68], [0.56, 12.8, 1.24], [7.54, 11.77, 4.56], [2.84, 0.82, 4.6], [12.66, 10.75, 11.51], [12.91, 2.07, 1.41], [13.19, 2.22, 7.36], [4.61, 6.49, 12.72]]}}, "density": {"method": "The volume that VASP's r²SCAN+rVV10 gave after the learned potential's quench.", "known_error": "It was about 4% under the measured density in 32 chalcogenide glasses and films.", "g_per_cm3": 4.18}, "thermal_conductivity": {"method": "Calculated by the harmonic theory of Allen and Feldman, in r²SCAN+rVV10 without spin, by our plane-wave PAW DFT code. That relaxed the cell's atoms again at its volume, to 0.003 eV/Å, and found its force constants by perturbation theory, at 300 eV and Γ. They were interpolated to 4×4×4 wavevectors, with the long-ranged forces of the Born charges. A mode's diffusivity sums its couplings to the others by the heat flux, and we gave that sum's delta function a Gaussian's standard deviation of 0.36 meV, which is four spacings of the lower half of the modes. The modes have Bose–Einstein statistics, and the structure is frozen at every temperature. Anharmonicity, the long free paths of sound waves, any electrons' heat and a film's interfaces are left out.", "known_error": "It usually reads low, and it failed its check on changes. For about 35 chalcogenide glasses and films at room temperature, it gave a median of about 0.75 of the measured value, and 0.6 to 1.15 for eight in ten. Most bulk selenides read about 0.7, as did Ge₂Sb₂Te₅, the best-measured film, while one laboratory's films and two Te-rich glasses mostly read high. It followed the changes among bulk Ge–Ga–Se glasses, but among like tellurides it did worse than assuming none. Other temperatures are unchecked, and many such glasses soften or crystallise below 600 K.", "cautions": ["Some of these results are doubtful; see the notes after them."], "at_300_k_w_per_m_k": 0.128, "along_x_y_and_z_at_300_k_w_per_m_k": [0.135, 0.137, 0.114], "by_temperature_w_per_m_k": {"100 K": 0.119, "150 K": 0.124, "200 K": 0.127, "250 K": 0.128, "300 K": 0.128, "400 K": 0.129, "500 K": 0.129, "600 K": 0.129}, "notes_on_the_results": {"cautions": ["In this cell, some interpolated modes away from Γ are imaginary, and are left out."]}}, "dielectric_response": {"method": "Perturbation theory in r²SCAN+rVV10 by our DFT code, on one shifted k-point, with the ions' part from the harmonic modes at Γ. One soft mode can dominate that part in a cell.", "known_error": "These weren't checked against measurements, and defect levels in a quenched cell's gap can inflate them. In 99 chalcogenide cells the electronic constant was a median 6% above that of a method in VASP, and the static one 9%.", "electronic_dielectric_constant": 7.42, "static_dielectric_constant": 9.84, "mean_born_charges_e": {"As": 1.51, "Se": -0.1}}, "run_times": ["r²SCAN+rVV10 relaxation, perturbation theory with a field and Allen–Feldman sums in our DFT code (98 atoms): 1,327 s on 16 vCPUs (AMD EPYC)."]}